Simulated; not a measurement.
{"formula": "Sr2TaMoO6", "space_group": "I4/m", "property": "electric field gradients and quadrupole couplings", "method": {"name": "r²SCAN+U (U = 2.7 eV on Mo)", "program": "dft", "known_error": "In our tests on 74 crystals, none a known magnet or with a U, 83 quadrupole couplings lay typically 10% from the measured ones, but small ones can be far off, and in four salts with nearly degenerate d orbitals Fe's Mössbauer splittings were mostly 1.6 to 3 times too large."}, "notes": ["The gradients are for atoms at rest. Vzz is the tensor's principal value of largest size. A coupling is the size of eQVzz/h, for the isotope's tabulated quadrupole moment Q (Stone, IAEA, INDC(NDS)-0833, 2021). A site's number counts its element's sites in the structure's order.", "Spin–orbit coupling is left out, which can move the gradients at and beside Ta. In our tests it moved some heavy elements' by next to nothing, and Bi's in Bi₂Se₃ by over half.", "The gradients are those of the magnetic state, whose order, uneven filling of the orbitals or slight distortion can give a site a gradient or an asymmetry that the structure's symmetry forbids. Where it makes a site's atoms differ, the largest is given. An NQR line leaves out the hyperfine field of that order, which would split it.", "The remaining notes are on the crystal's structure and ground state.", "The gap in r²SCAN+U may be too narrow, but a U on Mo or W can also open a gap in a crystal that is really a metal.", "r²SCAN+U can choose the wrong magnetic order, or give one to a crystal that really has none."], "caution": "The crystal's structure or ground state is in some doubt; see the notes after the results.", "structure": {"cell": {"a": 5.674, "c": 8.161}, "sites": [["Sr", "4d", 0, 0.5, 0.25], ["Ta", "2a", 0, 0, 0], ["Mo", "2b", 0, 0, 0.5], ["O", "4e", 0, 0, 0.2428], ["O", "8h", 0.194, 0.2902, 0]], "relaxed_in": "r²SCAN+U (U = 2.7 eV on Mo)", "starting_structure": "a calculated one, made by putting other elements into a structure from the Materials Project or the Crystallography Open Database and relaxing it with the learned potential PET-OMat"}, "values": {"sites": {"Sr": {"Vzz_1e21_V_per_m2": -5.58, "asymmetry": 0.0, "isotope": "87Sr", "quadrupole_coupling_size_MHz": 41.2, "highest_NQR_line_MHz": 6.86}, "Ta": {"Vzz_1e21_V_per_m2": 1.5, "asymmetry": 0.0, "isotope": "181Ta", "quadrupole_coupling_size_MHz": 115, "highest_NQR_line_MHz": 24.7}, "Mo": {"Vzz_1e21_V_per_m2": 0.21, "asymmetry": 0.0, "isotope": "95Mo", "quadrupole_coupling_size_MHz": 0.111, "highest_NQR_line_MHz": 0.033}, "O1": {"Vzz_1e21_V_per_m2": 2.33, "asymmetry": 0.0, "Vzz_axis": "along c (along its bonds to Mo and Ta)", "isotope": "17O", "quadrupole_coupling_size_MHz": 1.44, "highest_NQR_line_MHz": 0.433}, "O2": {"Vzz_1e21_V_per_m2": 2.89, "asymmetry": 0.3, "Vzz_axis": "at right angles to c (towards a neighbouring Mo)", "isotope": "17O", "quadrupole_coupling_size_MHz": 1.79, "highest_NQR_line_MHz": 0.528}}}, "ground_state": {"method": "r²SCAN+U", "program": "dft", "energy_above_hull_meV_per_atom": 0, "magnetic_order": "antiferromagnetic"}, "notes_on_the_results": {"notes": ["By Löwdin's projections, O1's p orbital along the axis of Vzz holds 1.62 electrons, and the two across it 1.69 each on average; O2's p orbital along the axis of Vzz holds 1.61 electrons, and the two across it 1.70 each on average. These counts move charge from anions to cations, so they compare only between sites with like neighbours, and to about 0.03 electron. In our tests an imbalance of under 0.2 electron followed the gradient poorly.", "The remaining notes are on the crystal's structure and ground state.", "The lowest calculated mixture of competing phases rests on the fitted energy of Mo, with which that metal's compounds are usually off by 0.1 eV for each of its atoms, and seldom by over 0.3. Alloys and other metal-rich compounds of Mo are left out in r²SCAN+U, and one of them might lower the mixture."]}, "run_times": {"this_property": ["r²SCAN+U single point with electric field gradients (20 atoms, 150 k-points, spin-polarised): 18 s on 16 vCPUs (AMD EPYC).", "r²SCAN+U single point (20 atoms, 150 k-points, spin-polarised): 19 s on 16 vCPUs (AMD EPYC).", "Together these used 9.9 vCPU-minutes."]}}